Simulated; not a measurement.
{"formula": "La2Ti2SiO9", "space_group": "C2/m", "property": "elastic stiffness", "method": {"name": "r²SCAN, from the stresses under small strains with the atoms relaxed, at 0 K", "program": "dft", "known_error": "In our tests of r²SCAN on semiconductors and insulators without moments, the bulk modulus was typically 6% from the measured one (167 crystals), and the shear modulus 4%, mostly too high (57)."}, "notes": ["The remaining notes are on the crystal's structure and ground state.", "In a wide-gap oxide of Ti, V, Nb, Ta, Mo or W, the gap in r²SCAN is typically 0 to 15% below the measured edge of absorption, by our tests."], "caution": "Some of these results are doubtful; see the notes after them.", "structure": {"cell": {"a": 17.025, "b": 5.744, "c": 7.66, "beta": 111.09}, "sites": [["La", "4i", 0.1057, 0, 0.6947], ["La", "4i", 0.2114, 0, 0.3042], ["Ti", "4g", 0, 0.2412, 0], ["Ti", "4i", 0.4187, 0, 0.5523], ["Si", "4i", 0.3382, 0, 0.0208], ["O", "4h", 0, 0.2783, 0.5], ["O", "4i", 0.0242, 0, 0.1779], ["O", "4i", 0.2451, 0, 0.8695], ["O", "4i", 0.3463, 0, 0.2368], ["O", "4i", 0.4726, 0, 0.814], ["O", "8j", 0.1169, 0.2576, 0.0126], ["O", "8j", 0.1605, 0.2604, 0.4819]], "relaxed_in": "r²SCAN", "starting_structure": "a measured one from the Crystallography Open Database"}, "values": {"bulk_modulus_GPa": null, "shear_modulus_GPa": null, "young_modulus_GPa": null, "poisson_ratio": null, "elastically_stable": null, "elastic_constants_GPa": null, "density_g_per_cm3": 5.18}, "ground_state": {"method": "r²SCAN", "program": "dft", "energy_above_hull_meV_per_atom": 0, "magnetic_order": "none"}, "notes_on_the_results": {"notes": ["Two cells with opposite strains lie on average 0.16 meV per atom lower than they would if their stress were linear in the strain, so the stresses give no reliable elastic constants. That happens where the structure is a shallow saddle at 0 K, so that a small strain of either sign tips its atoms off their places.", "A linear fit to the stresses all the same gives, in GPa, C₁₁ = 299, C₁₂ = 99.0, C₁₃ = 117, C₂₂ = 261, C₂₃ = 98.7, C₃₃ = 172, C₄₄ = 12.3, C₅₅ = 62.9, C₆₆ = 63.2, C₁₅ = 9.9, C₂₅ = 9.8, C₃₅ = 17.6, C₄₆ = −5.9 (atoms relaxed under strains of about 1%, x along a and y in the plane of a and b). Hill's mean of those gives a bulk modulus of 145 GPa and a shear modulus of 44.2 GPa. These numbers may be far off, and don't count as results."]}, "run_times": {"this_property": ["r²SCAN relaxation in a fixed cell for the elastic constants, 8 runs (28 atoms, 60 k-points): from 69 s (6 steps) to 3.6 min (8 steps) on 4 vCPUs, summing to 16 min.", "r²SCAN relaxation in a fixed cell for the elastic constants (28 atoms, 60 k-points, 4 steps): 16 s on 16 vCPUs (AMD EPYC).", "Together these used 69 vCPU-minutes."]}}